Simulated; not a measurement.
{"series": "Permittivity and gap: perovskite ATiO₃ with 1 Sc for Ti and 1 Ta for Ti in 8 formula units, in the lowest arrangement found, stress-free", "what_changes": "A", "about": "These values are gathered from the members' own records, and the series may have further members that aren't given here. A pair of members is compared in the methods that have both. The methods disagree on it if two put it in opposite orders, each by more than any stated margin, and it's otherwise too close to tell if one is within that margin. Signs are counted likewise. A percentage is null where the mean size is within the margin. Agreement between methods doesn't show that they're right.", "quantities": [{"quantity": "1000 over the mean static permittivity", "methods_and_checks": [{"for": ["Ba"], "about": "DFT in VASP at 0 K, in small ordered cells, from structures that the learned potential PET-MAD proposed. Each functional has its own relaxations. A ferroelectric cell's permittivity is that of one frozen domain. So a dopant or strain that makes it more polar can lower it here, and yet raise it at room temperature, by bringing the Curie point nearer. No such permittivity has a check against measurements. Of the checks against measurements that bear on such cells, r²SCAN+rVV10 passed 2 and missed 3, as the members' records say. It missed the check of changes with doping and alloying. A doped cell is one arrangement in one shape of cell, either of which can decide the sign of a change."}, {"for": ["Ca"], "about": "DFT in VASP at 0 K, in small ordered cells, from structures that the learned potential PET-MAD proposed. Each functional has its own relaxations. A ferroelectric cell's permittivity is that of one frozen domain. So a dopant or strain that makes it more polar can lower it here, and yet raise it at room temperature, by bringing the Curie point nearer. No such permittivity has a check against measurements. Of the checks against measurements that bear on such cells, r²SCAN+rVV10 passed 2 and missed 3, as the members' records say. It missed the check of changes with doping and alloying. A doped cell is one arrangement in one shape of cell, either of which can decide the sign of a change. Undoped CaTiO₃'s permittivity in r²SCAN+rVV10 is about 290 to 590 along its axes, against a measured 170 at room temperature (quoted by Železný and others)."}, {"for": ["Sr"], "about": "DFT in VASP at 0 K, in small ordered cells, from structures that the learned potential PET-MAD proposed. Each functional has its own relaxations. A ferroelectric cell's permittivity is that of one frozen domain. So a dopant or strain that makes it more polar can lower it here, and yet raise it at room temperature, by bringing the Curie point nearer. No such permittivity has a check against measurements. Of the checks against measurements that bear on such cells, r²SCAN+rVV10 passed 2 and missed 3, as the members' records say. It missed the check of changes with doping and alloying. A doped cell is one arrangement in one shape of cell, either of which can decide the sign of a change. Undoped SrTiO₃ is slightly ferroelectric here in r²SCAN+rVV10 and PBEsol, but not in the LDA, so a change that undoes this can raise its permittivity. The real crystal isn't polar even when cold, because of its ions' quantum motion, which is left out here."}], "members": [{"member": "Ba", "note": "As the cell repeats, its added Ta and Sc atoms form endless rows of sites under 4 Å apart. By formal charges, its ions' shifts give a polarisation in µC/cm² of 18.5 in r²SCAN+rVV10, 18.7 in PBEsol and 15.7 in the LDA. Its own record lists a doubt.", "r²SCAN+rVV10": 19.2, "PBEsol": 17.6, "LDA": 14.7}, {"member": "Ca", "note": "As the cell repeats, its added Ta and Sc atoms form endless rows of sites under 4 Å apart. By formal charges, its ions' shifts give a polarisation in µC/cm² of 7.3 in r²SCAN+rVV10, 8.6 in PBEsol and 4.2 in the LDA. Its own record lists a doubt.", "PBEsol": 8.5, "LDA": 6.4}, {"member": "Sr", "note": "As the cell repeats, its added Ta and Sc atoms form endless rows of sites under 4 Å apart. Its own record lists a doubt.", "r²SCAN+rVV10": 6.0, "PBEsol": 6.2}]}, {"quantity": "the permittivity between fields of ±1 MV/cm along the most polarisable axis", "methods_and_checks": ["DFT in VASP at 0 K, in small ordered cells, from structures that the learned potential PET-MAD proposed. Each functional has its own relaxations. Of the checks against measurements that bear on such cells, r²SCAN+rVV10 passed none and missed 1, as the members' records say. A doped cell is one arrangement in one shape of cell, either of which can decide the sign of a change."], "members": [{"member": "Ba", "note": "As the cell repeats, its added Ta and Sc atoms form endless rows of sites under 4 Å apart. The field switches it in every functional. Its own record lists a doubt.", "r²SCAN+rVV10": 119.0, "PBEsol": 124.0, "LDA": 175.0}, {"member": "Ca", "note": "As the cell repeats, its added Ta and Sc atoms form endless rows of sites under 4 Å apart. The field switches it in PBEsol. Its own record lists a doubt.", "r²SCAN+rVV10": 130.0, "PBEsol": 137.0, "LDA": 112.0}, {"member": "Sr", "note": "As the cell repeats, its added Ta and Sc atoms form endless rows of sites under 4 Å apart. The field switches it in r²SCAN+rVV10 and PBEsol. Its own record lists a doubt.", "r²SCAN+rVV10": 161.0, "PBEsol": 179.0}]}, {"quantity": "the gap, in eV", "methods_and_checks": ["DFT in VASP at 0 K, in small ordered cells, from structures that the learned potential PET-MAD proposed. Each functional has its own relaxations, but for the hybrids and any G₀W₀, which are on the r²SCAN+rVV10 structures. Of the checks against measurements that bear on such cells, HSE06 passed 1 and missed none, as the members' records say. A doped cell is one arrangement in one shape of cell, either of which can decide the sign of a change."], "members": [{"member": "Ba", "note": "As the cell repeats, its added Ta and Sc atoms form endless rows of sites under 4 Å apart. Its own record lists a doubt.", "r²SCAN+rVV10": 2.45, "PBEsol": 2.06, "LDA": 1.95, "HSE06": 3.56, "dielectric-dependent hybrid": 3.65}, {"member": "Ca", "note": "As the cell repeats, its added Ta and Sc atoms form endless rows of sites under 4 Å apart. Its own record lists a doubt.", "r²SCAN+rVV10": 2.82, "PBEsol": 2.45, "LDA": 2.32, "HSE06": 3.97, "dielectric-dependent hybrid": 4.01}, {"member": "Sr", "note": "As the cell repeats, its added Ta and Sc atoms form endless rows of sites under 4 Å apart. Its own record lists a doubt.", "r²SCAN+rVV10": 2.33, "PBEsol": 1.98, "LDA": 1.89, "HSE06": 3.44, "dielectric-dependent hybrid": 3.51}], "agreement": {"margin": 0.02, "all methods": {"on_each_member's_sign": {"agree": 3, "disagree": 0}, "on_each_pair's_order": {"agree": 3, "disagree": 0}}, "PBEsol against r²SCAN+rVV10": {"on_each_member's_sign": {"agree": 3, "disagree": 0}, "on_each_pair's_order": {"agree": 3, "disagree": 0}, "mean_difference": -0.37, "mean_absolute_difference_as_percent_of_the_mean_size": 14.6, "mean_absolute_difference_in_changes_between_members_as_percent_of_their_mean_size": 8.2}, "LDA against r²SCAN+rVV10": {"on_each_member's_sign": {"agree": 3, "disagree": 0}, "on_each_pair's_order": {"agree": 3, "disagree": 0}, "mean_difference": -0.48, "mean_absolute_difference_as_percent_of_the_mean_size": 18.9, "mean_absolute_difference_in_changes_between_members_as_percent_of_their_mean_size": 12.2}, "HSE06 against r²SCAN+rVV10": {"on_each_member's_sign": {"agree": 3, "disagree": 0}, "on_each_pair's_order": {"agree": 3, "disagree": 0}, "mean_difference": 1.12, "mean_absolute_difference_as_percent_of_the_mean_size": 44.3, "mean_absolute_difference_in_changes_between_members_as_percent_of_their_mean_size": 8.2}, "dielectric-dependent hybrid against r²SCAN+rVV10": {"on_each_member's_sign": {"agree": 3, "disagree": 0}, "on_each_pair's_order": {"agree": 3, "disagree": 0}, "mean_difference": 1.19, "mean_absolute_difference_as_percent_of_the_mean_size": 47.0, "mean_absolute_difference_in_changes_between_members_as_percent_of_their_mean_size": 4.1}}}]}